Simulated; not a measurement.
{"formula": "Mg3PtAg2", "space_group": "P4/mmm", "property": "Bader charges", "method": {"name": "r²SCAN, with Bader's analysis of the density", "program": "our DFT code", "known_error": "In our tests on over 100 crystals, our DFT code's and VASP's mean charges of an element differed by 0.01 e in the median, and by about 0.3 e at most, in perchlorates, where our DFT code's match a calculation with all the electrons."}, "notes": ["Sites are numbered by element in the order of the structure's list, and are given only where an element's atoms differ by 0.05 e or more.", "A Bader charge is not an oxidation state: in a salt it's usually smaller, and in an alloy it also counts how the atoms share the space.", "Our own script averages the atoms' charges, and gives any maximum of the density on a bond between two like atoms of a non-metal or metalloid to those atoms.", "Electrons between the atoms, as in an electride, count as an atom's unless the density has a maximum there.", "The values leave out spin–orbit coupling."], "caution": "The crystal's structure or ground state is in some doubt; see the notes after the results.", "values": {"mean_charges_e": {"Mg": 1.58, "Pt": -2.02, "Ag": -1.37}, "charges_of_unlike_sites_e": {"Mg1": 1.55, "Mg2": 1.6}, "mean_basin_volumes_Å3": {"Mg": 5.8, "Pt": 29.1, "Ag": 28.2}}, "structure": {"cell": {"a": 3.206, "c": 10.016}, "sites": [["Mg", "1a", 0, 0, 0], ["Mg", "2g", 0, 0, 0.3489], ["Pt", "1d", 0.5, 0.5, 0.5], ["Ag", "2h", 0.5, 0.5, 0.1745]], "relaxed_in": "r²SCAN", "starting_structure": "a calculated one from the Alexandria database"}, "ground_state": {"method": "r²SCAN", "program": "our DFT code", "energy_above_hull_meV_per_atom": 18, "magnetic_order": "none"}, "notes_on_the_results": {"notes": ["The remaining notes are on the crystal's structure and ground state.", "Another structure of this formula, one from Alexandria in space group P-3m1, lies 13 meV per atom below the crystal."]}, "run_times": {"this_property": ["Our DFT code, r²SCAN single point with Bader charges (6 atoms, 864 k-points): 11 s on 4 vCPUs (AMD EPYC)."]}}